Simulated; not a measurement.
{"formula": "Na3Ca2UO6", "space_group": "C2/m", "property": "orbital make-up of the electronic states", "method": {"name": "r²SCAN+U (U = 1 eV on uranium), with Löwdin's projections of the states", "program": "dft", "known_error": "We haven't tested it with a U on an f shell, and without a U another choice of orbitals often changes a share by 10 to 60% of itself, and typically moves a centre by 0.1 eV, or by 0.3 for an early metal's d and 0.7 for a metal's p."}, "notes": ["The DFT code projects the states on free atoms' orbitals, made orthogonal by Löwdin's method, and our own script averages over energy, so counts and shares are approximate.", "A shell's centre is the mean energy of the middle 80% of its filled states, over all its element's atoms, and its marks are the means around their 10% and 90% points. Its count includes its share of the bonds, so a formally empty shell has one too.", "What a shell has below the lowest energy that is counted, as in the 2s bands of N, O and F, is left out, so its count can be short.", "Energies are from the valence-band top, and states are counted down to −12 eV. A shell may have gaps between its marks, so its centre is a mean and needn't be a level. Weight in a distant band can pull a mark far out, and the centre too.", "The U lowers the filled states of the shell that it acts on and raises the empty ones, so these figures depend on its size.", "In reality the 5f states of U are much changed by spin–orbit coupling and by correlation, which are left out, so their figures are only a rough guide.", "The shares of the highest filled and the lowest empty state are means over any states that are degenerate with them. Those within 0.3 eV can differ, since a flatter band nearby can outweigh that state.", "The rest of the states lies in shells that aren't named, such as most elements' outer s, or in no orbital, as between the atoms. Most metals' empty p shells aren't projected on, so their neighbours' counts and shares take in part of that weight.", "The empty d shell of Ca is projected on for the shares, and not for the counts.", "The d shells of Ca and U are wide enough to take in part of the neighbours' states, so their weight in the filled states can be too high.", "The remaining notes are on the crystal's structure and ground state.", "The ground state's moments on uranium are the spins alone, without the orbital moments that spin–orbit coupling brings. The real moments on uranium, and their order, may be quite different, or they may vanish.", "In our tests on UO₂, CeO₂ and CeF₃, the gap in r²SCAN+U was about 1 to 3 eV too narrow (against the measured gaps in Chen and Kaltsoyannis, J. Phys. Chem. C 126, 11426, 2022; Lukens et al., Chemical Science, 2023; and Itoh et al., Journal of Luminescence, 2009).", "With spin–orbit coupling a gap in r²SCAN+U is usually too narrow, so it needn't be nearer the real one than the gap without.", "r²SCAN+U can choose the wrong magnetic order, or give one to a crystal that really has none."], "caution": "The crystal's structure or ground state is in some doubt; see the notes after the results.", "values": {"filled_shells": {"U 6d": {"electrons_per_atom": 1.7, "centre_eV": -3.82, "lower_mark_eV": -4.2, "upper_mark_eV": -3.2}, "U 5f": {"electrons_per_atom": 2.6, "centre_eV": -1.54, "lower_mark_eV": -3.1, "upper_mark_eV": 0.0}, "O 2p": {"electrons_per_atom": 5.0, "centre_eV": -2.75, "lower_mark_eV": -3.9, "upper_mark_eV": -1.7}}, "shares_within_0.3_eV_of_the_valence_band_top_percent": {"U 5f": 98, "O 2p": 1}, "shares_within_0.3_eV_of_the_conduction_band_bottom_percent": {"U 5f": 85, "O 2p": 8, "Ca 3d": 3, "the rest": 3}, "shares_of_the_highest_filled_state_percent": {"U 5f": 98, "O 2p": 2}, "shares_of_the_lowest_empty_state_percent": {"U 5f": 81, "Ca 3d": 6, "O 2p": 5, "the rest": 8}, "other_spins_edge_below_the_valence_band_top_eV": 1.4, "other_spins_edge_above_the_conduction_band_bottom_eV": 0.09, "top_and_bottom_have_opposite_spins": false}, "structure": {"cell": {"a": 5.91, "b": 10.232, "c": 5.827, "beta": 109.95}, "sites": [["Na", "2a", 0, 0, 0], ["Na", "4g", 0, 0.3308, 0], ["Ca", "4h", 0, 0.1667, 0.5], ["U", "2d", 0, 0.5, 0.5], ["O", "4i", 0.2638, 0, 0.7122], ["O", "8j", 0.2271, 0.3454, 0.7179]], "relaxed_in": "r²SCAN+U (U = 1 eV on uranium)", "starting_structure": "a calculated one from the Alexandria database"}, "ground_state": {"method": "r²SCAN+U", "program": "dft", "energy_above_hull_meV_per_atom": 0, "magnetic_order": "ferromagnetic", "kind_of_order_is_decided_in_this_method": false}, "notes_on_the_results": {"notes": ["The remaining notes are on the crystal's structure and ground state.", "The magnetic order is undecided, since the lowest states are too close to rank with confidence.", "The electrons with a U may settle in several states, and this is the lowest that a search found in this cell."]}, "run_times": {"this_property": ["r²SCAN+U single point with density of states, 2 runs (12 atoms, 5×5×5 k-mesh, 1,440-point k-mesh for the density of states, spin-polarised): 34 to 37 s each on 16 vCPUs (AMD EPYC).", "Of these, the runs added for the analysis of the shells (methods run: r²SCAN+U) used 9.9 vCPU-minutes.", "Of these, the runs added for the analysis of the band edges (methods run: r²SCAN+U) used 9.1 vCPU-minutes.", "A calculation may also rest on runs that weren't added for it."]}}